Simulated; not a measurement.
{"formula": "CaFe2Si3", "space_group": "Cmcm", "property": "orbital make-up of the electronic states", "method": {"name": "r²SCAN, with Löwdin's projections of the states", "program": "our DFT code", "known_error": "In our tests on 61 crystals, our DFT code and VASP agreed within 0.05 eV on a centre and 1 point on a share nine times in ten, but another choice of orbitals often changes a share by 10 to 60% of itself, and typically moves a centre by 0.1 eV, or by 0.3 for an early metal's d and 0.7 for a metal's p."}, "notes": ["Our DFT code projects the states on free atoms' orbitals, made orthogonal by Löwdin's method, and our own script averages over energy, so counts and shares are approximate.", "A shell's centre is the mean energy of the middle 80% of its filled states, over all its element's atoms, and its marks are the means around their 10% and 90% points. Its count includes its share of the bonds, so a formally empty shell has one too.", "Energies are from the Fermi level, and states are counted down to −12 eV, or −17 for Si 3p. A shell may have gaps between its marks, so its centre is a mean and needn't be a level. Weight in a distant band can pull a mark far out, and the centre too.", "Densities of states are of both spins, and are converged to about 5%, except beside narrow peaks and in dips. Those at the Fermi level are averaged over about 0.1 eV, so beside a steep edge they take in its tail.", "The rest of the states lies in shells that aren't named, such as most elements' outer s, or in no orbital, as between the atoms. Most metals' empty p shells aren't projected on, so their neighbours' counts and shares take in part of that weight.", "The empty d shell of Ca is projected on for the shares, and not for the counts.", "The d shell of Ca is wide enough to take in part of the neighbours' states, so its weight at the Fermi level can be too high.", "The remaining notes are on the crystal's structure and ground state.", "r²SCAN puts the magnetic metals Cr, Fe and Co too low in energy beside many of their compounds, so one that has been made can seem unstable, most of all where that element is among its competing phases.", "r²SCAN can give a metal moments that are too large, or that the real one lacks, and can choose the wrong order."], "structure": {"cell": {"a": 9.654, "b": 7.421, "c": 4.927}, "sites": [["Ca", "4c", 0, 0.1597, 0.25], ["Fe", "8e", 0.3008, 0, 0], ["Si", "4c", 0, 0.5741, 0.25], ["Si", "8g", 0.1929, 0.7771, 0.25]], "relaxed_in": "r²SCAN", "starting_structure": "a calculated one from the Alexandria database"}, "values": {"filled_shells": {"Fe 3d": {"electrons_per_atom": 7.1, "centre_eV": -2.41, "lower_mark_eV": -4.8, "upper_mark_eV": -0.8}, "Si 3p": {"electrons_per_atom": 3.1, "centre_eV": -4.32, "lower_mark_eV": -8.6, "upper_mark_eV": -1.3}}, "states_at_the_fermi_level_per_eV_per_atom": 0.24, "mean_states_per_eV_per_atom_in_ranges_from_the_fermi_level": {"−1.5 to 0 eV": 0.6, "−0.3 to 0 eV": 0.31, "0 to 0.3 eV": 0.23, "0 to 1.5 eV": 0.48}, "shares_at_the_fermi_level_percent": {"Fe 3d": 60, "Si 3p": 20, "Ca 3d": 9, "the rest": 11}, "states_at_the_fermi_level_per_eV_per_atom_of_its_element": {"Ca 3d": 0.13, "Fe 3d": 0.42, "Si 3p": 0.095}}, "ground_state": {"method": "r²SCAN", "program": "our DFT code", "energy_above_hull_meV_per_atom": 21, "magnetic_order": "antiferromagnetic"}, "notes_on_the_results": {"notes": ["Within 1.5 eV of the Fermi level the density of states, per eV and atom and averaged over about 0.1 eV, is highest (0.84) at −1.20 eV. Within 1.5 eV of the Fermi level it is lowest (0.22) at +0.05 eV."]}, "run_times": {"this_property": ["Our DFT code, r²SCAN single point with density of states, 2 runs (12 atoms, 252 k-points, 1,573-point k-mesh for the density of states, spin-polarised): 89 to 94 s each on 16 vCPUs (AMD EPYC).", "Of these, the runs added for the analysis of the shells (methods run: r²SCAN) used 24 vCPU-minutes.", "Of these, the runs added for the analysis of the Fermi level (methods run: r²SCAN) used 25 vCPU-minutes.", "A calculation may also rest on runs that weren't added for it."]}}